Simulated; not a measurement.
{"formula": "Zr2TaAg", "space_group": "Pmmm", "property": "electric field gradients and quadrupole couplings", "method": {"name": "r²SCAN", "program": "dft", "known_error": "In our tests on 74 crystals, 83 quadrupole couplings of various elements lay typically 10% from the measured ones, and within 25% four times in five, though small ones can be far off."}, "notes": ["The gradients are for atoms at rest. Vzz is the tensor's principal value of largest size. A coupling is the size of eQVzz/h, for the isotope's tabulated quadrupole moment Q (Stone, IAEA, INDC(NDS)-0833, 2021).", "Spin–orbit coupling is left out, which can move the gradients at and beside Ta. In our tests it moved some heavy elements' by next to nothing, and Bi's in Bi₂Se₃ by over half."], "caution": "Some of these results are doubtful; see the notes after them.", "structure": {"cell": {"a": 3.172, "b": 3.51, "c": 7.325}, "sites": [["Zr", "2q", 0, 0, 0.2408], ["Ta", "1f", 0.5, 0.5, 0], ["Ag", "1h", 0.5, 0.5, 0.5]], "relaxed_in": "r²SCAN", "starting_structure": "a calculated one from the Alexandria database"}, "values": {"sites": {"Zr": {"Vzz_1e21_V_per_m2": 2.36, "asymmetry": 0.91, "isotope": "91Zr", "quadrupole_coupling_size_MHz": 10.0, "highest_NQR_line_MHz": 2.7}, "Ta": {"Vzz_1e21_V_per_m2": 25.1, "asymmetry": 0.74, "Vzz_axis": "along c", "isotope": "181Ta", "quadrupole_coupling_size_MHz": 1925, "highest_NQR_line_MHz": 388}, "Ag": {"Vzz_1e21_V_per_m2": -7.37, "asymmetry": 0.49}}}, "ground_state": {"method": "r²SCAN", "program": "dft", "energy_above_hull_meV_per_atom": 94, "magnetic_order": "none"}, "notes_on_the_results": {"notes": ["By Löwdin's projections, Ta's d orbitals hold 4.12 electrons, and dxy + dx²−y² − (dxz + dyz)/2 − dz² is −0.09, with z along the axis of Vzz. These counts move charge from anions to cations, so they compare only between sites with like neighbours, and to about 0.03 electron. A positive imbalance makes Vzz more positive, but uneven p orbitals, which aren't counted, often outweigh it.", "At Zr and Ag, a coarser mesh of k-points may change the gradient by up to a quarter, or by 0.04 × 10²¹ V/m² where it is small.", "Where the asymmetry is near 1, Vzz's sign and axis say little."]}, "run_times": {"this_property": ["r²SCAN single point with electric field gradients, 2 runs (4 atoms): 11 s (4,608 k-points) and 18 s (12,100 k-points) on 16 vCPUs (AMD EPYC).", "r²SCAN single point (4 atoms, 2,688 k-points): 43 s on 4 vCPUs (Intel Xeon).", "Together these used 11 vCPU-minutes."]}}